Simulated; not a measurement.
{"formula": "La6Sb2As3Se", "space_group": "C2/m", "property": "Bader charges", "method": {"name": "r²SCAN+rVV10, with Bader's analysis of the density", "program": "our DFT code", "known_error": "In our tests on over 100 crystals, our DFT code's and VASP's mean charges of an element differed by 0.01 e in the median, and by about 0.3 e at most, in perchlorates, where our DFT code's match a calculation with all the electrons."}, "notes": ["Sites are numbered by element in the order of the structure's list, and are given only where an element's atoms differ by 0.05 e or more.", "A Bader charge is not an oxidation state: in a salt it's usually smaller, and in an alloy it also counts how the atoms share the space.", "Our own script averages the atoms' charges, and gives any maximum of the density on a bond between two like atoms of a non-metal or metalloid to those atoms.", "Electrons between the atoms, as in an electride, count as an atom's unless the density has a maximum there.", "The values leave out spin–orbit coupling."], "values": {"mean_charges_e": {"La": 1.63, "Sb": -1.6, "As": -1.73, "Se": -1.4}, "charges_of_unlike_sites_e": {"La1": 1.6, "La2": 1.63, "La3": 1.66}, "mean_basin_volumes_Å3": {"La": 23.6, "Sb": 42.6, "As": 36.3, "Se": 35.9}}, "structure": {"cell": {"a": 19.376, "b": 4.435, "c": 8.897, "beta": 103.57}, "sites": [["La", "4i", 0.1634, 0, 0.0916], ["La", "4i", 0.168, 0, 0.5735], ["La", "4i", 0.4963, 0, 0.7544], ["Sb", "4i", 0.3346, 0, 0.169], ["As", "2a", 0, 0, 0], ["As", "4i", 0.3338, 0, 0.6651], ["Se", "2c", 0, 0, 0.5]], "relaxed_in": "r²SCAN+rVV10", "starting_structure": "a calculated one from the Alexandria database"}, "ground_state": {"method": "r²SCAN+rVV10", "program": "our DFT code", "energy_above_hull_meV_per_atom": 18, "magnetic_order": "none"}, "run_times": {"this_property": ["Our DFT code, r²SCAN+rVV10 single point with Bader charges (12 atoms, 288 k-points): 30 s on 16 vCPUs (AMD EPYC)."]}}